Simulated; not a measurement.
{"formula": "HfVAl2", "space_group": "P4/mmm", "property": "electric field gradients and quadrupole couplings", "method": {"name": "r²SCAN", "program": "dft", "known_error": "In our tests on 74 crystals, none a known magnet or with a U, 83 quadrupole couplings lay typically 10% from the measured ones, but small ones can be far off, and in four salts with nearly degenerate d orbitals Fe's Mössbauer splittings were mostly 1.6 to 3 times too large."}, "notes": ["The gradients are for atoms at rest. Vzz is the tensor's principal value of largest size. A coupling is the size of eQVzz/h, for the isotope's tabulated quadrupole moment Q (Stone, IAEA, INDC(NDS)-0833, 2021).", "Spin–orbit coupling is left out, which can move the gradients at and beside Hf. In our tests it moved some heavy elements' by next to nothing, and Bi's in Bi₂Se₃ by over half.", "The gradients are those of the magnetic state, whose order, uneven filling of the orbitals or slight distortion can give a site a gradient or an asymmetry that the structure's symmetry forbids. Where it makes a site's atoms differ, the largest is given. An NQR line leaves out the hyperfine field of that order, which would split it.", "The remaining notes are on the crystal's structure and ground state.", "r²SCAN can give a metal moments that are too large, or that the real one lacks, and can choose the wrong order."], "caution": "Some of these results are doubtful; see the notes after them.", "structure": {"cell": {"a": 4.028, "c": 4.104}, "sites": [["Hf", "1a", 0, 0, 0], ["V", "1c", 0.5, 0.5, 0], ["Al", "2e", 0, 0.5, 0.5]], "relaxed_in": "r²SCAN", "starting_structure": "a calculated one from the Alexandria database"}, "values": {"sites": {"Hf": {"Vzz_1e21_V_per_m2": 10.3, "asymmetry": 0.0, "isotope": "177Hf", "quadrupole_coupling_size_MHz": 837, "highest_NQR_line_MHz": 179}, "V": {"Vzz_1e21_V_per_m2": 2.4, "asymmetry": 0.0, "isotope": "51V", "quadrupole_coupling_size_MHz": 3.02, "highest_NQR_line_MHz": 0.647}, "Al": {"Vzz_1e21_V_per_m2": -2.25, "asymmetry": 0.6, "Vzz_axis": "along c", "isotope": "27Al", "quadrupole_coupling_size_MHz": 7.96, "highest_NQR_line_MHz": 2.25}}}, "ground_state": {"method": "r²SCAN", "program": "dft", "energy_above_hull_meV_per_atom": 114, "magnetic_order": "antiferromagnetic"}, "notes_on_the_results": {"notes": ["By Löwdin's projections, Al's p orbital along the axis of Vzz holds 0.94 electrons, and the two across it 0.74 each on average. These counts move charge from anions to cations, so they compare only between sites with like neighbours, and to about 0.03 electron. In our tests such counts followed large changes of a gradient, but not always those of about 10%.", "At Hf and V, a coarser mesh of k-points may change the gradient by up to a quarter, or by 0.04 × 10²¹ V/m² where it is small."]}, "run_times": {"this_property": ["r²SCAN single point with electric field gradients, 2 runs (8 atoms, spin-polarised): 13 s (1,440 k-points) and 31 s (2,800 k-points) on 16 vCPUs.", "r²SCAN single point (8 atoms, 648 k-points, spin-polarised): 66 s on 4 vCPUs (Intel Xeon).", "Together these used 16 vCPU-minutes."]}}